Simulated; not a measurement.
{"material": "amorphous SiO₂/largely crystalline HfO₂ with an oxide layer of 50% Hg and 50% Sn", "family": "dipole layers between amorphous silica and largely crystalline hafnia", "design": {"dopant": "Hg", "codopant": "Sn", "share": 50}, "added_cations_1e14_per_cm2": {"Hg": 3.63, "Sn": 3.63}, "method": "Learned potentials made this structure. NEP89 quenched the two films, and PET-MAD relaxed them, and then, with every mass set to 25 u, melted the middle of the stack at 5000 K, held it at 3200 K for 4.5 ps, cooled it to 1400 K in 9 ps and then to 100 K, and relaxed it. r²SCAN at 500 eV (PAW, Γ point, dipole correction) then relaxed it for up to 12 steps, towards 0.12 eV/Å. Atoms tagged 0 stayed where the potentials put them, and those tagged 2 moved as one body. The undoped stacks' and crystalline oxides' values were calculated beforehand in the DFT code, with the same PAW files. A threshold shift is the vacuum step of a blank, which is the same stack with a layer of HfO₂, less this stack's.", "check_against_measurements": "This method missed its check: for six elements, differences between mean shifts were 0.32 V off, where 0.25 was allowed and predicting no change gives 0.44. That supports a large change's direction, and not its size. The other quantities are unchecked. No measured shift was compared for Hg. No measured shift was compared for Sn.", "limits": "There is no silicon channel, gate metal or fixed charge, and the layer was put at the interface by hand. The potentials have no explicit long-range electrostatics. PET-MAD's energies favour large dipoles more than r²SCAN's do, so it probably exaggerates differences between layers. The slab's free faces can set its gap. The melt's height is fixed by an assumed volume for each oxide, which the added thickness mostly repeats.", "note": "This is one small glass. Its step scatters from glass to glass by 0.6 to 1.2 V, depending on the layer, so only the mean of many is a prediction. A state's shares are as the DFT code divides it among the atoms, and another division would give other shares.", "zero_of_the_shifts": "The blank only adds HfO₂ to HfO₂, which should shift nothing, yet its vacuum step lies 0.26 ± 0.05 V from that of the stack with no layer, for an unknown cause. So the zero of these shifts is unsure by about that much, and those from the blank were mostly more negative than the measured ones.", "threshold_shift_of_all_cells_V": {"mean": -0.387, "standard_error": 0.074, "cells": 104, "mean_from_the_stack_with_no_layer": -0.126}, "r2SCAN": {"vacuum_step_hafnia_less_silica_eV": -1.514, "slab_gap_eV": 2.036, "highest_filled_state_shares": {"Si": 0.01, "O": 0.83, "Hf": 0.02, "Sn": 0.01, "Hg": 0.13}, "lowest_empty_state_shares": {"Si": 0.01, "O": 0.49, "Hf": 0.03, "Sn": 0.03, "Hg": 0.44}, "threshold_shift_V": -0.113, "largest_force_left_eV_per_angstrom": 0.051, "dopants": {"Hg": {"effective_coordination_number": 3.23, "oxygen_bond_angstrom": 2.199, "share_of_its_oxygens_on_Si": 0.5, "share_of_its_oxygens_on_Hf": 0.5}, "Sn": {"effective_coordination_number": 5.28, "oxygen_bond_angstrom": 2.037, "share_of_its_oxygens_on_Si": 0.15, "share_of_its_oxygens_on_Hf": 0.8}}, "Si_O_Si_bridges": 43, "oxygens_on_one_Si": 10, "O_O_bonds": 0}, "structure_from_the_learned_potentials": {"cell_angstrom": [10.5, 10.5, 29.0], "elements": "Si Si O O Si O O Si O Si Si Si O O O O Si Si O O O O Si O O O O O Si O Si O O O O O Si O Si O Si O O O O O O O O O Si O Si Si Si Si O Si O O O O O Si Si O O O O O O Si O O O O O O Hf O O O O O Hf O O Hf O Hf O O Hf O O O Hf Hf O Hf Hf O O Hf O O O O Hf Hf O Hf Hf Hf O O O O Hf O O O O O O O Hf O Hf Hf O O Hf O O O O Hf Hf Hf O Hf O O O Sn O O O Hg O O Sn O Hg O Sn O O Sn O Hg Hg O", "tags": "10011110111001011101001010100101101010011100011111101000111000010011101011221221211222222111112112122221121222212121111222111111212221212121112211111111111111111111", "positions_angstrom": [[5.277, 5.762, 13.885], [10.06, 7.42, 6.178], [2.42, 7.739, 7.316], [3.394, 7.996, 9.644], [0.146, 1.158, 12.825], [0.736, 3.426, 9.4], [5.746, 7.252, 13.443], [6.4, 3.985, 6.724], [5.068, 10.077, 9.996], [3.973, 0.168, 11.084], [2.24, 2.876, 13.47], [7.18, 6.887, 5.872], [9.618, 8.591, 7.23], [1.749, 1.325, 13.153], [2.889, 2.609, 8.24], [0.502, 9.68, 9.768], [10.186, 3.489, 10.631], [7.96, 4.757, 9.349], [6.654, 5.325, 5.782], [0.91, 1.143, 16.172], [2.307, 5.9, 5.521], [6.117, 7.909, 5.141], [3.662, 4.653, 11.431], [0.992, 3.598, 6.715], [4.136, 4.241, 9.923], [8.722, 7.001, 5.312], [1.044, 6.693, 9.696], [6.251, 1.048, 8.288], [8.091, 9.01, 7.595], [6.865, 5.234, 10.421], [3.432, 8.661, 8.167], [2.568, 0.66, 10.423], [10.392, 9.752, 17.921], [0.709, 1.144, 8.162], [8.719, 3.416, 9.939], [4.889, 4.062, 7.294], [10.094, 6.366, 10.345], [2.571, 5.163, 7.995], [4.986, 8.916, 5.766], [1.6, 8.268, 11.653], [1.62, 0.172, 9.147], [10.31, 10.144, 12.286], [0.806, 8.001, 5.274], [0.138, 6.085, 6.939], [6.625, 2.439, 6.143], [2.704, 3.51, 12.038], [9.702, 1.356, 14.153], [6.581, 4.989, 14.442], [7.169, 0.837, 10.867], [9.043, 5.967, 9.189], [2.286, 7.266, 10.573], [2.778, 10.134, 8.159], [0.218, 8.997, 11.228], [1.266, 2.675, 8.049], [3.678, 4.028, 8.361], [6.469, 0.862, 6.664], [4.823, 4.901, 12.548], [6.399, 1.043, 12.299], [0.848, 3.549, 13.947], [7.447, 4.266, 7.924], [7.717, 10.283, 6.607], [4.834, 8.659, 7.372], [3.55, 8.438, 5.08], [6.554, 0.092, 9.558], [1.484, 5.181, 6.769], [7.299, 7.582, 7.357], [10.291, 2.244, 11.646], [7.652, 9.481, 9.091], [7.014, 2.274, 13.129], [5.354, 0.035, 5.739], [3.752, 9.488, 12.163], [2.321, 7.546, 5.702], [4.212, 9.299, 15.266], [7.812, 2.655, 18.207], [3.646, 4.34, 23.869], [6.091, 7.834, 23.917], [2.441, 4.412, 20.254], [6.411, 6.082, 22.105], [7.528, 0.834, 22.385], [5.427, 2.13, 19.026], [3.69, 6.079, 21.909], [7.847, 0.824, 20.152], [2.5, 7.839, 20.186], [8.944, 9.582, 21.908], [7.528, 4.333, 22.391], [8.898, 7.834, 23.866], [3.644, 0.835, 23.86], [2.279, 7.831, 22.387], [6.086, 0.83, 23.91], [10.45, 7.809, 17.349], [10.105, 7.791, 19.472], [6.972, 0.802, 16.287], [9.258, 9.631, 19.744], [9.644, 7.761, 11.1], [8.892, 0.836, 23.861], [5.369, 9.852, 18.735], [0.039, 2.876, 15.631], [10.192, 6.082, 23.494], [10.211, 5.847, 17.963], [2.279, 4.333, 22.391], [4.944, 9.58, 23.488], [6.41, 2.584, 22.103], [1.164, 9.583, 22.107], [1.146, 4.357, 18.458], [2.902, 0.814, 20.281], [6.09, 4.329, 23.92], [1.418, 4.173, 16.407], [8.938, 2.587, 21.909], [4.941, 6.081, 23.496], [2.276, 0.834, 22.389], [3.689, 2.59, 21.91], [9.008, 6.025, 19.73], [7.531, 7.832, 22.39], [3.728, 2.717, 19.837], [1.16, 6.082, 22.1], [10.46, 0.871, 19.836], [5.258, 4.0, 16.961], [7.778, 7.809, 20.314], [9.204, 2.603, 19.743], [8.896, 4.34, 23.866], [3.692, 9.58, 21.904], [1.159, 2.583, 22.099], [7.812, 9.44, 18.299], [4.939, 4.566, 19.808], [3.351, 3.084, 14.644], [10.246, 4.369, 20.025], [3.46, 4.424, 16.159], [7.307, 6.061, 18.383], [10.191, 9.582, 23.496], [3.717, 6.199, 19.71], [0.841, 7.83, 23.916], [0.835, 0.834, 23.918], [4.941, 2.583, 23.495], [1.617, 7.685, 16.371], [0.839, 4.33, 23.917], [7.741, 4.268, 20.241], [3.648, 7.833, 23.859], [3.713, 9.463, 19.841], [10.19, 2.583, 23.493], [6.408, 7.964, 18.806], [10.406, 2.721, 18.03], [3.34, 8.463, 16.75], [6.415, 9.581, 22.097], [8.938, 6.084, 21.908], [2.456, 2.555, 18.324], [1.174, 0.898, 18.092], [2.859, 5.464, 17.985], [6.536, 10.216, 13.234], [2.953, 6.089, 11.402], [6.802, 2.852, 15.412], [9.01, 7.97, 15.947], [4.044, 5.895, 14.962], [6.439, 4.104, 18.593], [2.683, 9.856, 18.042], [8.535, 5.951, 15.49], [10.252, 5.01, 11.289], [6.759, 0.796, 18.296], [5.071, 7.757, 20.259], [8.828, 3.914, 15.692], [5.009, 9.026, 13.544], [4.58, 7.375, 17.861], [7.021, 3.936, 11.956], [8.762, 10.212, 15.373], [4.821, 1.33, 11.886]]}, "structure_after_r2SCAN": {"cell_angstrom": [10.5, 10.5, 29.0], "elements": "Si Si O O Si O O Si O Si Si Si O O O O Si Si O O O O Si O O O O O Si O Si O O O O O Si O Si O Si O O O O O O O O O Si O Si Si Si Si O Si O O O O O Si Si O O O O O O Si O O O O O O Hf O O O O O Hf O O Hf O Hf O O Hf O O O Hf Hf O Hf Hf O O Hf O O O O Hf Hf O Hf Hf Hf O O O O Hf O O O O O O O Hf O Hf Hf O O Hf O O O O Hf Hf Hf O Hf O O O Sn O O O Hg O O Sn O Hg O Sn O O Sn O Hg Hg O", "tags": "10011110111001011101001010100101101010011100011111101000111000010011101011221221211222222111112112122221121222212121111222111111212221212121112211111111111111111111", "positions_angstrom": [[5.203, 5.749, 13.848], [10.06, 7.42, 6.178], [2.42, 7.739, 7.316], [3.387, 7.992, 9.642], [0.095, 1.131, 12.795], [0.734, 3.425, 9.395], [5.675, 7.216, 13.326], [6.4, 3.985, 6.724], [5.061, 10.077, 9.996], [3.963, 0.174, 11.076], [2.175, 2.866, 13.413], [7.18, 6.887, 5.872], [9.618, 8.591, 7.23], [1.694, 1.308, 13.129], [2.889, 2.609, 8.24], [0.506, 9.665, 9.761], [10.173, 3.469, 10.614], [7.96, 4.755, 9.347], [6.654, 5.325, 5.782], [0.878, 1.193, 16.1], [2.307, 5.9, 5.521], [6.117, 7.909, 5.141], [3.628, 4.624, 11.412], [0.992, 3.598, 6.715], [4.142, 4.231, 9.915], [8.722, 7.001, 5.312], [1.041, 6.676, 9.693], [6.251, 1.048, 8.288], [8.091, 9.01, 7.595], [6.876, 5.241, 10.429], [3.432, 8.661, 8.167], [2.558, 0.661, 10.417], [10.279, 9.798, 17.826], [0.709, 1.144, 8.162], [8.71, 3.407, 9.918], [4.889, 4.062, 7.294], [10.093, 6.345, 10.341], [2.571, 5.163, 7.995], [4.986, 8.916, 5.766], [1.595, 8.252, 11.646], [1.615, 0.169, 9.143], [10.278, 10.112, 12.273], [0.806, 8.001, 5.274], [0.138, 6.085, 6.939], [6.625, 2.439, 6.143], [2.644, 3.481, 11.975], [9.642, 1.344, 14.112], [6.501, 4.998, 14.439], [7.16, 0.836, 10.863], [9.045, 5.959, 9.182], [2.283, 7.252, 10.565], [2.778, 10.134, 8.159], [0.21, 8.977, 11.216], [1.266, 2.675, 8.049], [3.678, 4.028, 8.361], [6.469, 0.862, 6.664], [4.773, 4.832, 12.546], [6.386, 1.048, 12.287], [0.778, 3.548, 13.857], [7.447, 4.266, 7.924], [7.717, 10.283, 6.607], [4.834, 8.659, 7.372], [3.55, 8.438, 5.08], [6.548, 0.087, 9.556], [1.484, 5.181, 6.769], [7.299, 7.582, 7.357], [10.253, 2.202, 11.602], [7.646, 9.477, 9.09], [7.006, 2.274, 13.117], [5.354, 0.035, 5.739], [3.723, 9.5, 12.16], [2.321, 7.546, 5.702], [4.264, 9.255, 15.245], [7.703, 2.701, 18.134], [3.55, 4.383, 23.787], [5.995, 7.877, 23.835], [2.327, 4.452, 20.164], [6.315, 6.125, 22.023], [7.432, 0.878, 22.302], [5.324, 2.176, 18.974], [3.594, 6.122, 21.826], [7.744, 0.866, 20.066], [2.39, 7.875, 20.11], [8.848, 9.625, 21.826], [7.432, 4.376, 22.309], [8.802, 7.878, 23.783], [3.549, 0.878, 23.778], [2.183, 7.874, 22.304], [5.99, 0.873, 23.828], [10.326, 7.856, 17.243], [9.997, 7.836, 19.38], [6.826, 0.854, 16.23], [9.155, 9.67, 19.656], [9.643, 7.734, 11.103], [8.796, 0.88, 23.779], [5.278, 9.901, 18.694], [-0.043, 2.891, 15.539], [10.096, 6.125, 23.412], [10.1, 5.896, 17.882], [2.183, 4.377, 22.309], [4.848, 9.623, 23.406], [6.314, 2.628, 22.02], [1.068, 9.626, 22.024], [1.024, 4.403, 18.366], [2.79, 0.855, 20.19], [5.994, 4.372, 23.838], [1.304, 4.214, 16.318], [8.842, 2.631, 21.826], [4.846, 6.124, 23.414], [2.18, 0.877, 22.307], [3.593, 2.633, 21.828], [8.903, 6.071, 19.643], [7.435, 7.875, 22.308], [3.612, 2.763, 19.756], [1.064, 6.125, 22.017], [10.361, 0.906, 19.761], [5.145, 4.03, 16.912], [7.678, 7.861, 20.226], [9.103, 2.642, 19.663], [8.8, 4.383, 23.784], [3.596, 9.623, 21.822], [1.063, 2.626, 22.017], [7.704, 9.482, 18.204], [4.825, 4.616, 19.733], [3.274, 3.101, 14.589], [10.128, 4.411, 19.94], [3.35, 4.444, 16.102], [7.182, 6.102, 18.31], [10.095, 9.625, 23.413], [3.607, 6.246, 19.629], [0.745, 7.873, 23.834], [0.739, 0.877, 23.836], [4.845, 2.626, 23.413], [1.491, 7.736, 16.27], [0.743, 4.373, 23.834], [7.631, 4.31, 20.159], [3.552, 7.876, 23.777], [3.603, 9.498, 19.758], [10.094, 2.626, 23.411], [6.297, 8.008, 18.744], [10.304, 2.75, 17.959], [3.228, 8.472, 16.655], [6.319, 9.624, 22.015], [8.842, 6.128, 21.826], [2.358, 2.595, 18.232], [1.08, 0.924, 18.013], [2.748, 5.5, 17.892], [6.524, 10.217, 13.227], [2.946, 6.073, 11.396], [6.684, 2.9, 15.374], [8.885, 7.995, 15.851], [3.966, 5.921, 14.915], [6.328, 4.147, 18.534], [2.587, 9.872, 17.953], [8.484, 5.961, 15.434], [10.246, 4.986, 11.276], [6.647, 0.84, 18.234], [4.972, 7.793, 20.199], [8.753, 3.933, 15.616], [5.006, 9.005, 13.499], [4.428, 7.434, 17.836], [7.014, 3.934, 11.951], [8.556, 10.235, 15.276], [4.809, 1.334, 11.882]]}, "run_times": ["melt and quench of 2 cells with the learned potential PET-MAD, 64 runs (164 atoms): 2,399 to 5,592 s each on 4 vCPUs (AMD EPYC, Intel Xeon).", "r²SCAN relaxation, 123 runs (164 atoms): 128 to 1,615 s each on 16 vCPUs (AMD EPYC, Intel Xeon).", "HSE06 single point, 4 runs (164 atoms): 412 to 1,012 s each on 16 vCPUs (AMD EPYC, Intel Xeon)."]}